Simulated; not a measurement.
{"formula": "Au3SnSb2", "space_group": "I4/mmm", "property": "relaxed structure and formation energy", "method": {"name": "r²SCAN", "program": "dft", "known_error": "On compounds other than oxides and halides in our tests, it missed measured formation enthalpies by 0.06 eV per atom and volumes by 1.6% on average. Its competing phases and elements may have used any of our builds. Put on one zero, their energies agreed within 0.13 meV per atom in nine of ten, but about one magnetic run in fifty ended in another state."}, "notes": ["A learned potential took the relaxation's first steps, and DFT finished it. No distortion of lower symmetry was looked for, except any that an order of spins or orbitals brings, so the crystal may be unstable against one.", "The values with spin–orbit coupling rest on a further run, with no atom moved. All the others leave it out.", "The hull is built from a list of measured and predicted phases of these elements, in the same method. Most of those were relaxed by a learned potential and then loosely by DFT, which in a few left the potential's cell as it was.", "In our tests the cohesive energies of 22 transition metals missed by 0.4 eV per atom on average, and a compound carries its elements' errors in proportion.", "The states at the Fermi level are averaged over about 0.1 eV.", "A label such as Au1 counts that element's sites, in the structure's order.", "The formation energy is relative to fcc Au, grey Sn and rhombohedral Sb.", "Our list of phases has no other structure of this formula, so none was compared.", "r²SCAN puts grey tin, the reference for Sn, about 0.1 eV per atom too far below white tin, the metal (against the real difference in Mehl et al., arXiv:2010.07168). So a metal's formation energy can be about 0.1 eV too high for each Sn atom, as our fit to measured intermetallics also finds, with a wide scatter. That changes its energy above the hull only where elemental Sn is a competing phase."], "structure": {"cell": {"a": 4.01, "c": 17.399}, "sites": [["Au", "2a", 0, 0, 0], ["Au", "4e", 0, 0, 0.3307], ["Sn", "2b", 0, 0, 0.5], ["Sb", "4e", 0, 0, 0.1577]], "relaxed_in": "r²SCAN", "before_relaxation": {"source": "a calculated one from the Alexandria database", "space_group": "I4/mmm", "cell": {"a": 4.051, "c": 17.499}, "sites": [["Au", "2a", 0, 0, 0], ["Au", "4e", 0, 0, 0.3292], ["Sn", "2b", 0, 0, 0.5], ["Sb", "4e", 0, 0, 0.1591]]}}, "values": {"formation_energy_eV_per_atom": -0.056, "energy_above_hull_meV_per_atom": 18, "cohesive_energy_eV_per_atom": 3.16, "band_gap_eV": 0.0, "states_at_fermi_level_per_eV_per_atom": 0.34, "unenhanced_sommerfeld_coefficient_mJ_per_K2_per_mol_of_atoms": 0.81, "density_g_per_cm3": 11.31, "volume_Å3_per_atom": 23.31, "magnetic_order": "none", "formation_energy_with_spin_orbit_eV_per_atom": -0.056, "band_gap_with_spin_orbit_eV": 0.0, "states_at_fermi_level_with_spin_orbit_per_eV_per_atom": 0.35, "dimensions_of_bonding": 3, "is_polar": false, "nearest_neighbours_Å": {"Au–Sb": 2.74, "Au–Sn": 2.84}, "neighbours": {"Au1": "2 Sb at 2.74 Å and 4 Sn at 2.84 Å", "Au2": "5 Sb (4 at 2.84 and 1 at 3.01 Å) and 1 Sn at 2.95 Å", "Sn": "6 Au (4 at 2.84 and 2 at 2.95 Å) [octahedron]", "Sb": "6 Au (1 at 2.74, 4 at 2.84 and 1 at 3.01 Å) [octahedron, angles 86 to 94°]"}, "shortest_distances_of_other_pairs_Å": {"Sn–Sb": 3.95, "Au–Au": 3.99}, "lowest_mixture_of_other_formulas": [{"formula": "AuSb2", "space_group": "Pa-3", "share_of_atoms": 0.5, "formation_energy_eV_per_atom": -0.059, "structure_is_from": "the Materials Project"}, {"formula": "AuSn", "space_group": "P6_3/mmc", "share_of_atoms": 0.333, "formation_energy_eV_per_atom": -0.13, "structure_is_from": "the Materials Project"}, {"formula": "Au", "share_of_atoms": 0.167}], "energy_above_that_mixture_meV_per_atom": 18}, "notes_on_the_results": {"notes": ["The relaxed crystal is itself among the listed phases, one from Alexandria.", "No lower state came from starting with parallel spins."]}, "run_times": {"relaxation_and_ground_state": ["The learned potential PET-MAD, first guess at the structure, which DFT may not use (6 atoms): 14 s on 4 vCPUs (Intel Xeon).", "r²SCAN single point, 5 runs (6 atoms): from 8 s (64 k-points, spin-polarised) to 14 s (576 k-points) on 4 vCPUs (AMD EPYC), summing to 53 s.", "r²SCAN relaxation (6 atoms, 243 k-points, 8 steps): 17 s on 4 vCPUs (AMD EPYC).", "r²SCAN single point with band energies (6 atoms, 400 k-points, bands at 157 k-points): 19 s on 4 vCPUs (AMD EPYC).", "r²SCAN single point with density of states (6 atoms, 147 k-points, 1,176-point k-mesh for the density of states): 15 s on 4 vCPUs (AMD EPYC).", "r²SCAN+SOC single point with density of states (6 atoms, 147 k-points, 1,176-point k-mesh for the density of states): 16 s on 16 vCPUs (AMD EPYC).", "Together these used 12 vCPU-minutes."]}}